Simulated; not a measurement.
{"formula": "SiB3", "space_group": "Imma", "property": "surface energy and band edges", "of": {"face": "(1 1 0)", "termination": "B, with 2 B at 0.34 Å beneath it as cut"}, "method": {"name": "r²SCAN on a slab, with HSE06 for the band edges that are marked so", "program": "dft", "known_error": "In our tests on ten faces, ionisation energies were on average 0.4 eV off in HSE06 and 0.8 in r²SCAN, and up to 1.1 and 1.7 too low (MgO), and seven faces' affinities 0.3 and 0.4 eV off on average, and up to 0.9 and 1.2; the surface energy is untested."}, "notes": ["The band edges are the crystal's own, and leave out the face's states in the gap.", "The cut breaks 6.4 Si–Si (2.40 to 2.58 Å), 4.3 B–B (1.72 Å) and 4.3 Si–B (2.03 Å) bonds per nm², for the two new faces together.", "The slab is bare and stoichiometric. A learned potential (PET-OMat) chose its cut and starting positions, from which r²SCAN relaxed it, with its middle held. A reconstruction may have been missed.", "The remaining notes are on the crystal's structure and ground state.", "The gap in r²SCAN is typically 20 to 30% too narrow, by our tests."], "structure": {"cell": {"a": 8.364, "b": 12.555, "c": 6.205}, "sites": [["Si", "8h", 0, 0.1546, 0.0025], ["Si", "8i", 0.2315, 0.25, 0.5637], ["B", "8h", 0, 0.0691, 0.7287], ["B", "8h", 0, 0.0744, 0.2764], ["B", "16j", 0.1107, 0.1126, 0.5027], ["B", "16j", 0.1749, 0.0016, 0.3447]], "relaxed_in": "r²SCAN", "starting_structure": "a calculated one from the Materials Project", "slab": {"atoms": 96, "thickness_A": 20.9, "surface_cell": {"a": 6.21, "b": 8.16, "gamma": 67.6}}}, "values": {"surface_energy_J_per_m2": 2.08, "ionisation_energy_eV": 4.89, "electron_affinity_eV": 3.35, "ionisation_energy_hse06_eV": 5.21, "electron_affinity_hse06_eV": 3.04, "gap_at_face_eV": 1.18, "filled_surface_states_above_valence_top_eV": 0.22, "empty_surface_states_below_conduction_bottom_eV": 0.15, "tensile_surface_stress_averaged_over_directions_N_per_m": -1.3, "outer_atoms_move_out_from_slab_middle_A": {"B": -0.15}}, "ground_state": {"method": "r²SCAN", "program": "dft", "energy_above_hull_meV_per_atom": 0, "magnetic_order": "none"}, "notes_on_the_results": {"notes": ["Another cut of this face gives 2.05 J/m²."]}, "run_times": {"this_property": ["The learned potential PET-OMat, first guess at the structure, which DFT may not use (32 atoms): 10 s on 4 vCPUs (Intel Xeon).", "The learned potential PET-OMat, screening and relaxations of candidate slabs, 4 runs: from 3.0 min (at most 128 atoms, 1 face) to 11 min (at most 128 atoms, 12 faces) on 16 vCPUs (AMD EPYC), summing to 24 min.", "r²SCAN single point, 17 runs: from 5 s (32 atoms, 120 k-points) to 6.7 min (192 atoms, 35 k-points, cell with vacuum) on 16 vCPUs, summing to 20 min.", "r²SCAN single point, 3 runs: from 10 s (32 atoms, 4×4×4 k-mesh) to 25 s (64 atoms, 4 k-points, cell with vacuum) on 4 vCPUs (AMD EPYC), summing to 52 s.", "r²SCAN relaxation in a fixed cell, 9 runs (cell with vacuum): from 48 s (64 atoms, 6 k-points, 4 steps) to 3.1 min (96 atoms, 25 k-points, 6 steps) on 16 vCPUs, summing to 16 min.", "r²SCAN single point with band energies, 3 runs (96 atoms, cell with vacuum): from 51 s (20 k-points, bands at 16 k-points) to 1.7 min (16 k-points, bands at 13 k-points) on 16 vCPUs (AMD EPYC), summing to 3.6 min.", "r²SCAN single point with band energies, 2 runs (32 atoms, bands at 1 k-point): 18 s (32 k-points) and 20 s (36 k-points) on 4 vCPUs (Intel Xeon).", "HSE06 single point with band energies (32 atoms, 36 k-points, bands at 2 k-points): 52 s on 16 vCPUs (AMD EPYC).", "HSE06 single point, 4 runs (64 atoms, cell with vacuum): from 3.0 min (4 k-points) to 29 min (9 k-points) on 16 vCPUs, summing to 40 min.", "Together these used 28 vCPU-hours.", "These runs were for 5 cuts of its faces together."]}}